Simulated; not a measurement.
{"formula": "K2Sn2Ge2O7", "space_group": "P-3m1", "property": "Mössbauer parameters", "of": {"nucleus": "119Sn"}, "method": {"name": "r²SCAN", "program": "dft", "known_error": "In our tests its isomer shifts missed 27 measured ones by 0.12 mm/s on average, and its splittings were typically a quarter off, and too large for tin(II)."}, "notes": ["The parameters are for atoms at rest. Velocities are for the γ ray of 23.87 keV. The splitting has the sign of eQVzz, for the excited level's tabulated quadrupole moment Q of −132 mb (Stone, IAEA, INDC(NDS)-0833, 2021).", "The isomer shift is against CaSnO₃ or SnO₂, from the density at the nucleus by a straight line that is fitted to the measured shifts of 27 sites. How well it ranks similar crystals hasn't been tested.", "Spin–orbit coupling is left out, which can move the gradients at and beside Sn. In our tests it moved some heavy elements' by next to nothing, and Bi's in Bi₂Se₃ by over half.", "The remaining notes are on the crystal's structure and ground state.", "The gap in r²SCAN is typically 20 to 30% too narrow, by our tests."], "values": {"sites": {"Sn": {"isomer_shift_mm_per_s": 2.51, "quadrupole_splitting_mm_per_s": 2.13, "Vzz_1e21_V_per_m2": -25.8, "asymmetry": 0, "Vzz_axis": "along c"}}}, "structure": {"cell": {"a": 5.713, "c": 7.824}, "sites": [["K", "2d", "1/3", "2/3", 0.4082], ["Sn", "2d", "1/3", "2/3", 0.8698], ["Ge", "2c", 0, 0, 0.2244], ["O", "1a", 0, 0, 0], ["O", "6i", 0.1675, 0.8325, 0.7054]], "relaxed_in": "r²SCAN", "starting_structure": "a calculated one, made by putting other elements into a structure from the Materials Project or the Crystallography Open Database and relaxing it with the learned potential PET-OMat"}, "ground_state": {"method": "r²SCAN", "program": "dft", "energy_above_hull_meV_per_atom": 0, "magnetic_order": "none"}, "notes_on_the_results": {"notes": ["By Löwdin's projections, Sn's valence shell holds 1.56 s and 1.56 p electrons, of which the p orbital along the axis of Vzz holds 0.74 electrons, and the two across it 0.41 each on average. These counts move charge from anions to cations, so they compare only between sites with like neighbours, and to about 0.03 electron. In our tests such counts followed large changes of a gradient, but not always those of about 10%. In a few test crystals an s electron was worth about +3.6 mm/s of shift, and a p electron −0.4.", "The remaining notes are on the crystal's structure and ground state.", "The crystal's relaxation began in space group P-3 with 13 atoms in the primitive cell, and ended within 0.03 Å of the higher symmetry of space group P-3m1."]}, "run_times": {"this_property": ["r²SCAN single point with electric field gradients (13 atoms, 240 k-points): 12 s on 4 vCPUs (Intel Xeon).", "r²SCAN single point (13 atoms, 240 k-points): 18 s on 4 vCPUs (Intel Xeon).", "Together these used 2.0 vCPU-minutes."]}}